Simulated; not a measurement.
{"formula": "CaIr0.75Pt0.25O3", "space_group": "Cmcm", "property": "random alloy", "of": {"alloy": "CaIr1-xPtxO3", "x": 0.25}, "method": {"name": "r²SCAN on a special quasirandom cell of 80 atoms, at 0 K and without the entropy of mixing", "program": "The DFT code, and icet 4.0 for the arrangement", "known_error": "We have no test on such alloys, and in our tests on eight alloys of two metals, the mixing energy missed the measured or fitted one by 17 meV per atom on average, and by 48 in Cu–Au."}, "notes": ["In our tests two codes' mixing energies differed by up to 1.3 meV per atom, which here would be 0.03 eV in the interaction parameter.", "In our tests on metals, r²SCAN made strong magnets' moments 14% too large on average, and gave moments to many that have no magnetic order, which can also shift a mixing energy.", "Without a U, r²SCAN's gap in a compound with moments on an open d shell can be several times too narrow, or missing.", "Spin–orbit coupling is left out, though it is strong on Ir, and can change or remove the moments, and with them the order and any gap.", "The cell holds only 4 Pt atoms, so it is a rough stand-in for a random alloy.", "The distances are means over each shared site's 6 nearest atoms.", "The formation energy is relative to fcc Ca, fcc Ir, fcc Pt and O₂ molecules."], "structure": {"cell": {"a": 3.166, "b": 9.812, "c": 7.296}, "sites": [["Ca", "4c", 0, 0.2484, 0.25], [{"Ir": 0.75, "Pt": 0.25}, "4a", 0, 0, 0], ["O", "4c", 0, 0.9204, 0.25], ["O", "8f", 0, 0.3738, 0.5494]], "relaxed_in": "r²SCAN", "starting_structure": "one between the relaxed CaIrO3 and CaPtO3, both begun in the structure of CaIrO3, which is a measured one from the Crystallography Open Database"}, "values": {"mixing_energy_meV_per_atom": 1.2, "interaction_parameter_eV_per_shared_site": 0.033, "formation_energy_eV_per_atom": -1.873, "net_spin_moment_μB_per_atom": null, "mean_sizes_of_spin_moments_in_atomic_spheres_μB": {"Ir": 0.41, "O": 0.06}, "density_g_per_cm3": 8.23, "volume_Å3_per_atom": 11.33, "volume_above_vegards_law_percent": 0.1, "mean_nearest_neighbour_distances_Å": {"Ir–O": 2.02, "Pt–O": 2.03}}, "ground_state": {"method": "r²SCAN", "program": "dft", "energy_above_hull_meV_per_atom": 9}, "notes_on_the_results": {"notes": ["The cell has no gap in r²SCAN, so HSE06 wasn't run.", "Among measured and predicted phases the hull is of Ca5Ir3O12 (P-62m), CaPt3O6 (Cmmm), IrO2 (P4_2/mnm) and Pt, and lies 8 meV per atom below the end members in this structure, from which the mixing energy is taken.", "The mixing energy takes the end members on the cell's own k-points, and would be 1.2 meV per atom with them on their usual meshes. In our tests on small cells of metals, the k-points left errors of up to 4 meV per atom in the mixing energy.", "The cell's spins were started in the antiferromagnetic order that was found for CaIrO3. No other start was tried, so a lower state may exist, and a real alloy's spins may be disordered. The mixing energy is taken from each end member's own lowest state, which for CaPtO3 has no moments.", "Of its spins, 1 of the 12 on Ir ended reversed.", "The cell's net moment of 0.05 μB per atom doesn't count as a value, since it depends on how this one arrangement shares the atoms between the two directions of spin.", "The structure is the supercell's average, in CaIrO3's symmetry, and the atoms lie up to 0.05 Å from its sites. A learned potential took the relaxation's first steps, and DFT finished it."]}, "run_times": {"this_property": ["r²SCAN single point, 19 runs: from 6 s (10 atoms, 288 k-points, light settings) to 84 s (20 atoms, 160 k-points, spin-polarised, light settings) on 4 vCPUs, summing to 10 min.", "r²SCAN relaxation, 3 runs (10 atoms, spin-polarised): from 28 s (400 k-points, 6 steps) to 51 s (864 k-points, 4 steps) on 4 vCPUs, summing to 1.9 min.", "r²SCAN relaxation, 2 runs (20 atoms, spin-polarised): 4 s (432 k-points, 4 steps) and 4 s (192 k-points, 5 steps) on one H100 GPU.", "r²SCAN single point with band energies (20 atoms, 432 k-points, bands at 188 k-points, spin-polarised): 69 s on 16 vCPUs (Intel Xeon Platinum 8488C).", "r²SCAN single point with band energies, 2 runs (20 atoms, 432 k-points, spin-polarised): 83 s (bands at 10 k-points) and 1.7 min (bands at 14 k-points) on 4 vCPUs (Intel Xeon 6975P-C).", "r²SCAN single point with density of states (20 atoms, 108 k-points, 864-point k-mesh for the density of states, spin-polarised): 2.7 min on 4 vCPUs (Intel Xeon 6975P-C).", "r²SCAN+SOC single point with density of states (20 atoms, 108 k-points, 864-point k-mesh for the density of states): 4.7 min on 16 vCPUs (AMD EPYC).", "r²SCAN+SOC single point with band energies (20 atoms, 108 k-points, bands at 12 k-points): 19 min on 4 vCPUs (AMD EPYC 7R43).", "The learned potential PET-MAD, first guess at the structure, which DFT may not use (10 atoms): 11 s on 4 vCPUs (AMD EPYC).", "r²SCAN single point, 2 runs (10 atoms): 10 s (96 k-points, spin-polarised) and 12 s (400 k-points) on 4 vCPUs.", "r²SCAN single point, 3 runs: from 27 s (10 atoms, 960 k-points) to 11 min (80 atoms, 120 k-points, spin-polarised) on 16 vCPUs (AMD EPYC), summing to 13 min.", "r²SCAN relaxation (10 atoms, 96 k-points, 6 steps): 14 s on 4 vCPUs (AMD EPYC).", "r²SCAN relaxation (80 atoms, 64 k-points, spin-polarised, 6 steps): 18 min on 16 vCPUs (AMD EPYC).", "r²SCAN single point with band energies, 2 runs (10 atoms, 96 k-points): 8 s (bands at 31 k-points) and 10 s (bands at 101 k-points) on 4 vCPUs.", "The learned potential PET-OMat, relaxations of the shaken end members, with the choice of their supercell (80 atoms): 43 s on 4 vCPUs (AMD EPYC).", "icet and the learned potential PET-OMat, search for a special quasirandom structure, and its relaxation to start DFT from (80 atoms): 32 s on 4 vCPUs (AMD EPYC).", "Together these used 12 vCPU-hours and 8 s of an H100.", "Of these, the runs added for a random alloy's supercell (methods run: r²SCAN, a learned potential) used 9.7 vCPU-hours and 8 s of an H100.", "A calculation may also rest on runs that weren't added for it.", "Its runs, timed or not, include those on its pure end members."]}}